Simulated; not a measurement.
{"material": "amorphous Al₀.₆Ga₀.₄O₀.₉₁N₀.₃₉ on GaN", "family": "amorphous insulators on GaN and silicon carbide", "design": {"channel": "GaN", "host": "Al", "guest": "Ga", "share": 0.4, "nitrogen": 0.3}, "what": "band alignment of amorphous Al₀.₆Ga₀.₄O₀.₉₁N₀.₃₉ on GaN(0001)", "method": "The line-up is the mean of 10 stacks in r²SCAN, and the insulator's edges are the median of 6 vibrating cells in dielectric-dependent PBE0. All were quenched with the learned potential PET-MAD. The channel's edges are HSE06's, with spin–orbit coupling. The code is our DFT code, but for the channel's lattice and spin–orbit shift and the permittivity, which are VASP's. The interfaces are abrupt, with no interlayer. A stack has a gap if r²SCAN gives it over 0.3 eV at its one k-point. The others are averaged in, and the barriers are unsound if they are the majority. The optical permittivity is from r²SCAN in VASP.", "check_against_measurements": {"summary": "Barriers for holes were compared with 18 photoemission values from three groups, mostly of simple oxides on GaN. A change of insulator within one group's values was 0.63 eV off, against 1.03 eV for predicting no change, but among the metal oxides alone it was hardly better than predicting no change. Barriers for electrons failed the same check (1.6 eV off, no better than no change), and oxynitrides, the interface's own dipole and the other properties are unchecked.", "properties": {"barrier for holes": {"bar": "missed, with an error in a change of 0.63 eV, where 0.5 was allowed and predicting no change gives 1.03", "least_change_taken_as_resolved": "0.65 eV"}}, "failed": {"barrier for electrons": "an error in a change of 1.63 eV, against a bar of 0.50 and 1.60 for predicting no change"}}, "known_limit": "Against 12 measured cases on GaN and SiC, ten of this method's conduction edges were within about 0.8 eV, as often high as low. MgO's was about 3 eV too low, and that of an oxide of Al and Ti 1.5 eV too high. So a change in the barrier for electrons between insulators was no better than predicting none.", "caveats": ["By our own rule, a cell is partly crystallised if its cations' strongest Bragg peak is over half a perfect crystal's. Glassy ones have 0.15 to 0.4 of it, and some lie between.", "The hybrid's gaps of these glasses can miss those of real films by about 2 eV either way. Silica's is 9.9 eV against a measured 8.9 (Afanas'ev and Stesmans, 2000), and MgO's barriers on GaN are 2.3 eV for holes and 0.1 for electrons, against a measured 1.2 and 2.8 (Supardan and colleagues, 2019)."], "against_photoemission": "This very pair wasn't compared. In the check's Al₂O₃ on GaN, the insulator's conduction edge over the channel's valence edge is 0.13 eV above the median of 3 series of measurements (whose values span 0.8 eV), and the barrier for holes is within 0.1 eV of the median of 2 series of measurements (whose values span 0.8 eV). In the check's Al₀.₆₄Ti₀.₃₆O₁.₆₈ on GaN, the insulator's conduction edge over the channel's valence edge is 1.55 eV above one group's measured value, and the barrier for holes is 0.66 eV above one group's measured value. Nitrogen moves the valence edge, and this design may miss by another amount.", "percent_of_stacks_with_a_gap": 100.0, "channel_gap_ev": 3.154, "values": {"electron_barrier_ev": 1.191, "hole_barrier_ev": 0.011, "insulator_gap_ev": 4.357, "density_g_cm3": 3.879, "optical_permittivity": 3.524}, "standard_errors_of_sampling": {"electron_barrier_ev": 0.171, "hole_barrier_ev": 0.188, "insulator_gap_ev": 0.071, "density_g_cm3": 0.084, "optical_permittivity": 0.071}, "partly_crystallised_but_counted_with_the_rest": {"stacks": "0 of 10", "cells_of_the_glass": "0 of 6"}, "definitions": "The barrier for holes is the channel's valence edge less the insulator's, and that for electrons is the insulator's conduction edge less the channel's. By our own rule, the glass's valence edge passes over one filled level for every 20 anions, which in oxides usually puts it 0.2 to 0.7 eV under the highest, and with nitrogen can put it further. Its conduction edge passes over up to as many empty levels that are spread over fewer than ten atoms.", "run_times": ["r²SCAN and HSE06 on the channel's crystal in our DFT code (4 atoms): 11 s on 16 vCPUs (Intel Xeon).", "melt, quench and vibrations of the glass with PET-MAD, 6 runs (127 atoms): 2,342 to 5,694 s each on 4 vCPUs (AMD EPYC).", "r²SCAN relaxation of the glass in our DFT code, 6 runs (127 atoms): 128 to 380 s each on 16 vCPUs (AMD EPYC, Intel Xeon).", "levels of the glass in our DFT code, once with HSE06 and twice with dielectric-dependent PBE0, 6 runs (127 atoms): 164 to 456 s each on 16 vCPUs (AMD EPYC, Intel Xeon).", "melt and quench of the insulator on the channel with PET-MAD, 10 runs (314 atoms): 1,234 to 1,702 s each on 16 vCPUs (AMD EPYC).", "r²SCAN relaxation of the stack in our DFT code, 10 runs (404 atoms): 405 to 1,304 s each on 16 vCPUs (Intel Xeon)."]}